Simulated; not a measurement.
{"formula": "LiB13C2", "space_group": "Imma", "property": "Seebeck coefficient against doping and temperature", "of": {"carriers": "holes"}, "method": {"name": "Boltzmann equation at a constant relaxation time, on r²SCAN's bands with spin–orbit coupling", "program": "The DFT code and BoltzTraP2 26.3.1", "known_error": "In our only tests with gaps over 1 eV in r²SCAN, on three oxides and TiCoSb, whose gaps reach 2.2 eV, it fell short of all 14 measured coefficients, typically by a third."}, "notes": ["BoltzTraP2 interpolated the bands from 286 k-points that symmetry leaves distinct, and misses further points near the edges by about 2 meV.", "Each mass is that of one parabolic band with as many holes and the same conductivity or Seebeck coefficient.", "The values without an axis are for grains of all orientations side by side.", "While one sign of carrier conducts, the coefficient depends on how the relaxation time changes with energy, and not on its length. The second set of values has scattering in proportion to the density of states, which in doped crystals missed measurements by more, nearly always falling short, and sometimes had the wrong sign.", "Doping only moves the Fermi level in the static crystal's bands, which is crude at 10²¹ per cm³. Phonon drag and polarons are left out, and whether the crystal can be so doped or so heated isn't calculated.", "The remaining notes are on the crystal's structure and ground state.", "The gap in r²SCAN is typically 20 to 30% too narrow, by our tests."], "values": {"net_doping_per_cm3": [1e+18, 1e+19, 1e+20, 1e+21], "seebeck_coefficient_microvolt_per_K": {"300 K": [535, 337, 146, 64], "600 K": [624, 427, 236, 120], "900 K": [706, 508, 316, 167]}, "seebeck_coefficient_with_scattering_by_density_of_states_microvolt_per_K": {"300 K": [513, 316, 126, -41], "600 K": [571, 372, 174, -3], "900 K": [614, 415, 218, 41]}, "seebeck_coefficient_by_axis_microvolt_per_K": {"a": {"300 K": [548, 350, 157, 60], "600 K": [635, 437, 245, 125], "900 K": [717, 519, 326, 176]}, "b": {"300 K": [512, 314, 125, 67], "600 K": [599, 402, 213, 109], "900 K": [680, 483, 292, 150]}, "c": {"300 K": [556, 357, 160, 65], "600 K": [641, 443, 250, 125], "900 K": [718, 521, 327, 171]}}, "conductivity_over_relaxation_time_1e18_per_ohm_m_s": {"300 K": [0.026, 0.26, 2.8, 24], "600 K": [0.027, 0.27, 2.7, 23], "900 K": [0.024, 0.24, 2.4, 21]}, "conductivity_over_relaxation_time_by_axis_1e18_per_ohm_m_s": {"a": {"300 K": [0.019, 0.2, 2.2, 21], "600 K": [0.022, 0.22, 2.3, 20], "900 K": [0.021, 0.21, 2.1, 19]}, "b": {"300 K": [0.034, 0.34, 3.2, 21], "600 K": [0.029, 0.29, 2.8, 19], "900 K": [0.024, 0.23, 2.2, 17]}, "c": {"300 K": [0.025, 0.25, 3.0, 30], "600 K": [0.03, 0.3, 3.1, 29], "900 K": [0.029, 0.29, 2.9, 26]}}, "fermi_level_below_the_valence_band_top_eV": {"300 K": [-0.1, -0.04, 0.04, 0.24], "600 K": [-0.25, -0.13, 0.01, 0.21], "900 K": [-0.43, -0.25, -0.06, 0.17]}, "conductivity_mass_in_electron_masses": {"300 K": [1.1, 1.1, 1.0, 1.2], "600 K": [1.0, 1.0, 1.0, 1.2], "900 K": [1.2, 1.2, 1.2, 1.4]}, "seebeck_mass_in_electron_masses": {"300 K": [1.4, 1.4, 1.3, 2.2], "600 K": [1.4, 1.4, 1.4, 2.3], "900 K": [1.7, 1.7, 1.8, 2.4]}, "highest_power_factor_over_relaxation_time_1e10_W_per_m_K2_s": {"300 K": 9.8, "600 K": 33, "900 K": 57}, "doping_at_that_power_factor_per_cm3": {"300 K": 1e+21, "600 K": 1e+21, "900 K": 1e+21}, "seebeck_coefficient_at_that_power_factor_microvolt_per_K": {"300 K": 64, "600 K": 120, "900 K": 167}, "with_a_coefficient_of_at_least_100_microvolt_per_K": {"highest_power_factor_over_relaxation_time_1e10_W_per_m_K2_s": {"300 K": 6.0}, "doping_at_that_power_factor_per_cm3": {"300 K": 1e+20}, "seebeck_coefficient_at_that_power_factor_microvolt_per_K": {"300 K": 143}}, "gap_of_these_bands_eV": 2.8}, "structure": {"cell": {"a": 5.664, "b": 10.81, "c": 8.028}, "sites": [["Li", "4e", 0, 0.25, 0.1962], ["B", "4e", 0, 0.25, 0.8641], ["B", "8h", 0, 0.0738, 0.6772], ["B", "8h", 0, 0.1667, 0.4878], ["B", "16j", 0.1604, 0.0689, 0.3408], ["B", "16j", 0.2469, 0.0717, 0.9485], ["C", "8h", 0, 0.1193, 0.8704]], "relaxed_in": "r²SCAN", "starting_structure": "a calculated one from the Materials Project"}, "ground_state": {"method": "r²SCAN", "program": "dft", "energy_above_hull_meV_per_atom": 0, "magnetic_order": "none"}, "notes_on_the_results": {"notes": ["The bands have a gap of 2.80 eV, against a gap of 2.80 eV without spin–orbit coupling.", "Within 0.3 eV of their top, the valence bands have maxima at the zone-boundary point k = (0, 1, 0) (one valley), at a point near k = (0.25, 0.01, 0.62) (4 valleys, 0.20 eV lower) and at Γ (one valley, 0.29 eV lower). Here k is in the reciprocal axes of the conventional cell. Valleys with a barrier of under 15 meV between them count as one.", "The highest power factor is sought among the dopings of 10¹⁷ to 10²¹ per cm³ that give the coefficient the carriers' own sign, and leave the Fermi level within 0.5 eV of the gap. At 300, 600 and 900 K it is still rising at one of those limits. At 300 K its coefficient is under 100 μV/K in size, so the carriers' own conduction of heat would leave a poor thermoelectric."]}, "run_times": {"this_property": ["r²SCAN+SOC single point with band energies, 3 runs (32 atoms, 45 k-points): from 24 s (bands at 38 k-points) to 65 s (bands at 189 k-points) on 16 vCPUs (AMD EPYC), summing to 1.9 min.", "BoltzTraP2, band interpolation and Boltzmann transport (32 atoms, 12 bands, 286 irreducible k-points): 6 s on 4 vCPUs (AMD EPYC).", "BoltzTraP2, band interpolation and search for valleys (32 atoms, 12 bands, 286 irreducible k-points): 3 s on 4 vCPUs (AMD EPYC).", "Together these used 32 vCPU-minutes."]}}